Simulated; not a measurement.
{"formula": "La11V4O26", "space_group": "P-1", "property": "surface energy and work function", "of": {"face": "(0 1 0)", "termination": "O, with O at 0.40 Å and O at 0.67 Å beneath it as cut"}, "method": {"name": "r²SCAN on a slab", "program": "dft", "known_error": "In our r²SCAN tests on four faces of Fe and Ni, work functions were 0.25 to 1.0 eV too low, and Fe's mean surface energy matched measurement; other magnets' are untested."}, "notes": ["The slab was started in the crystal's magnetic order, and no other was tried at the face.", "The surface stress is rough: in our test on one face of a metal, it went from 0.8 to 1.9 N/m with the mesh and the thickness.", "The moments are sizes, for each element's outermost atoms, however deep those lie. Each is within a sphere whose radius is about 0.4 of its atom's shortest bond, so a change in that bond at the face changes the value by that alone.", "The cut breaks 14.5 La–O (2.44 to 2.93 Å) bonds per nm², for the two new faces together.", "The slab's atoms weren't shaken in DFT, so any distortion that orders the orbitals at the face may have been missed. In our tests with a U on six faces whose ions have a choice of orbitals, shaking lowered two surface energies, by 12 and 23%.", "The slab is bare and stoichiometric. A learned potential (PET-OMat) chose its cut and starting positions, from which r²SCAN relaxed it. A reconstruction may have been missed, and no other thickness was tried.", "The remaining notes are on the crystal's structure and ground state.", "Without a U, r²SCAN can turn an insulating oxide or halide with moments into a metal.", "r²SCAN can give a metal moments that are too large, or that the real one lacks, and can choose the wrong order."], "caution": "Some of these results are doubtful; see the notes after them.", "values": {"surface_energy_J_per_m2": 0.53, "work_function_eV": null, "tensile_surface_stress_averaged_over_directions_N_per_m": 0.7, "outer_atoms_move_out_from_slab_middle_A": {"O": -0.49}, "moment_within_spheres_of_topmost_atoms_μB": {"V": 0.0}, "their_moment_within_spheres_in_the_crystal_μB": {"V": 0.36}}, "structure": {"cell": {"a": 7.086, "b": 10.186, "c": 10.284, "alpha": 77.74, "beta": 71.59, "gamma": 69.94}, "sites": [["La", "1a", 0, 0, 0], ["La", "2i", 0.0885, 0.6544, 0.8396], ["La", "2i", 0.2199, 0.0156, 0.5951], ["La", "2i", 0.3238, 0.3637, 0.3412], ["La", "2i", 0.3765, 0.0292, 0.1934], ["La", "2i", 0.48, 0.6694, 0.0465], ["V", "2i", 0.0984, 0.3178, 0.8078], ["V", "2i", 0.2219, 0.7278, 0.4568], ["O", "2i", 0.0152, 0.9058, 0.7994], ["O", "2i", 0.0188, 0.4622, 0.6964], ["O", "2i", 0.0306, 0.2706, 0.4984], ["O", "2i", 0.103, 0.7354, 0.0641], ["O", "2i", 0.1746, 0.3918, 0.9158], ["O", "2i", 0.1958, 0.9057, 0.406], ["O", "2i", 0.2662, 0.2737, 0.1685], ["O", "2i", 0.2682, 0.1552, 0.7519], ["O", "2i", 0.3239, 0.6842, 0.5973], ["O", "2i", 0.3604, 0.6311, 0.3244], ["O", "2i", 0.3619, 0.9199, 0.0094], ["O", "2i", 0.443, 0.5797, 0.8663], ["O", "2i", 0.4503, 0.1078, 0.3851]], "relaxed_in": "r²SCAN", "starting_structure": "a calculated one from the Materials Project", "slab": {"atoms": 82, "thickness_A": 19.0, "surface_cell": {"a": 7.09, "b": 10.28, "gamma": 108.4}}}, "ground_state": {"method": "r²SCAN", "program": "dft", "energy_above_hull_meV_per_atom": 0, "magnetic_order": "ferromagnetic", "kind_of_order_is_decided_in_this_method": false}, "notes_on_the_results": {"notes": ["The crystal has next to no gap, but the slab has one of 0.61 eV, and its Fermi level is taken at the middle of that. So its levels are unreliable, and aren't given as values.", "By its gap, even the slab's middle seems to have lost the crystal's carriers. So the surface energy and stress may depend on the slab's thickness, and needn't be a thick crystal's.", "In r²SCAN+U (U = 1 eV on V) the crystal is a metal. Here it's relaxed and cut without the U, which our slabs keep only for closed shells, or for magnets with a clear gap. The slab's d or f electrons may still have settled in other orbitals than the crystal's, which isn't checked directly.", "The remaining notes are on the crystal's structure and ground state.", "The magnetic order is undecided, since the lowest states are too close to rank with confidence.", "The ground state's Fermi level lies less than 0.1 eV above a gap of about 2.8 eV, with 1 electron between them for every 41 atoms, and less than 0.1 eV below a gap of about 0.5 eV, with 1 hole between them for every 41 atoms. A functional without exact exchange, or a high symmetry, can spread out a carrier that the real crystal traps."]}, "run_times": {"this_property": ["The learned potential PET-OMat, first guess at the structure, which DFT may not use (41 atoms): 13 s on 4 vCPUs (AMD EPYC).", "The learned potential PET-OMat, screening and relaxations of candidate slabs, 5 runs: from 9 s (at most 96 atoms) to 16 min (at most 174 atoms, 9 faces) on 16 vCPUs (AMD EPYC), summing to 34 min.", "r²SCAN relaxation in a fixed cell, 2 runs (82 atoms, 24 k-points, spin-polarised, cell with vacuum): 10 min (10 steps) and 22 min (13 steps) on 16 vCPUs (AMD EPYC).", "r²SCAN relaxation in a fixed cell, 2 runs (164 atoms, 8 k-points, spin-polarised, cell with vacuum): 13 min (9 steps) and 27 min (21 steps) on 32 vCPUs (AMD EPYC).", "r²SCAN single point, 5 runs (spin-polarised): from 3.6 min (41 atoms, 360 k-points) to 16 min (164 atoms, 18 k-points, cell with vacuum) on 16 vCPUs (AMD EPYC), summing to 36 min.", "r²SCAN single point, 2 runs (spin-polarised, cell with vacuum): 7.5 min (82 atoms, 48 k-points) and 14 min (164 atoms, 18 k-points) on 32 vCPUs.", "r²SCAN single point with band energies, 2 runs (spin-polarised, cell with vacuum): 7.0 min (82 atoms, 48 k-points, bands at 17 k-points) and 15 min (164 atoms, 18 k-points, bands at 10 k-points) on 16 vCPUs (AMD EPYC).", "Together these used 66 vCPU-hours.", "These runs were for 4 cuts of its faces together."]}}